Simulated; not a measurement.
{"step": "In–H → bare In + H in a nearby bond", "site": "a dangling bond on In, backed by two P and one O", "place": "0.5 Å into the InP from interface 1, the upper cation-terminated (001) face of InP under Al₂O₃", "stack": "Al₂O₃ on In-terminated InP(001)", "series": ["H that leaves one passivated site, to end in a nearby bond (at H114, a dangling bond on In, backed by two P and one O) in a stack of Al₂O₃ on In-terminated InP(001), by the charge", "the step X–H → bare X + H in a nearby bond (X is the site's own atom), at the dangling bonds in a stack of Al₂O₃ on In-terminated InP(001)"], "model": "The clean cell has 262 atoms and is 11.8 × 11.8 Å in the plane. It repeats 19 Å of InP and 13 Å of amorphous Al₂O₃, with no vacuum. The cell is a periodic stack of 19 Å of InP(001), at its own r²SCAN lattice in the plane, and 13 Å of amorphous Al₂O₃, of about 3.2 g/cm³. The channel's two faces have 34 In–O and 2 In–H bonds. The film has just enough oxygen to close every shell. The learned potentials NEP89 and PET-MAD melted the film and cooled it over about 140 ps, with restraints that kept the faces' chosen bonds, the layers and a small dipole, and kept it from crystallising. It was chosen from several such quenches for a clean gap and a weak field in the channel, in r²SCAN, as Al₂O₃ on cation-terminated In₀.₅Ga₀.₅As(001), whose elements were then changed. r²SCAN made and undid 12 defects in it, to let it settle, and relaxed its atoms and its period. A real interface has many local structures, and this is only one model. The disorder of so small a cell leaves a built-in field of about 0.5 V/nm in the film, in HSE06, which shifts its levels with depth.", "method": "Plane-wave PAW DFT in our DFT code, with waves that fade out about a cutoff of 510 eV and end at 561, the one k-point (¼, ¼, ¼) and 0.01 eV of Gaussian smearing. A model of springs sketched routes for this step, with its possible partners and the sides from which they meet. A learned potential followed those, and proposed 3 routes. The meta-GGA r²SCAN took a single point at each one's top, and relaxed the ends of each, with all atoms free in a fixed lattice. It ran a climbing-image nudged elastic band of five inner images on 2 of them, and the one with about the lowest top is given, with a preference for the named bonds and for low ends. The screened hybrid HSE06 then relaxed that route's ends and band again. The values in the double range-separated hybrid HISS are single points on HSE06's structures. The values in the GGA RPBE are single points on r²SCAN's structures. The periodic images of each stage's fitted dipole are removed by this study's own model of layered dielectrics. Every functional's start, top and end were solved with a search for lower electronic states. This is one step at one site of one model, and another mechanism can be lower. The energies have no vibrations, tunnelling or temperature.", "known_errors": "Against 10 measured activation energies of H₂'s reaction with dangling bonds and of the H's loss, with zero-point terms, HSE06 was 0.35 eV off on average (16% of their size). That missed our marks, but beat predicting no change between like cases. The others' mean misses were: HISS 0.36 eV (17%), r²SCAN 0.39 eV (18%). At the Si and Ge of a channel, its barriers counted from H₂ in the gas were on average 0.33 eV too low (21%), and its energies to free an H atom 0.48 eV too high (18%). Some of the measured barriers count from H₂ dissolved in the oxide, which could move that first error by 0.1 eV (6%) either way. Those are all in Si, SiGe, SiC or SiO₂, and no other material's, passivant's or step's energy was checked. In 162 cases drawn at random, a wider search from another seed found a top over 0.1 eV lower in r²SCAN for 11, by up to 1.05 eV (65% of its barrier). In 124 cases, VASP's r²SCAN barrier on the same structures differed by 0.01 eV on average (0.9%).", "notes": ["In HSE06 and r²SCAN H263 ends on P93 alone, and not midway in a bond."], "conventions": "The reaction energy is the end's less the start's. Each is this route's own local minimum, with the reactants or the products side by side, and their lowest form can lie well under it. Atoms keep their numbers in the clean stack, but for added ones and the site's own H, which follow those, and z runs across the layers. Each near atom is given in one periodic image, so a bond may cross the cell's edge. An IAO charge is an atom's charge in our DFT code's intrinsic atomic orbitals.", "bonds_in_HSE06": {"broken": ["P93–In102", "In102–H263"], "formed": ["P93–H263"]}, "barrier_eV": {"HSE06": 1.43, "HISS": 1.6, "r²SCAN": 1.36, "RPBE": 1.27}, "reverse_barrier_eV": {"HSE06": 0.62, "HISS": 0.69, "r²SCAN": 0.53, "RPBE": 0.53}, "reaction_energy_eV": {"HSE06": 0.81, "HISS": 0.91, "r²SCAN": 0.83, "RPBE": 0.74}, "agreement_of_the_functionals": {"spread_of_the_barrier": "0.33 eV, or 23% of HSE06's barrier", "all_give_the_reaction_energy_one_sign": true}, "paths": {"HSE06": {"distance_along_it_angstrom": [0.0, 0.66, 1.29, 1.97, 2.44, 2.93, 3.43], "uncorrected_energy_eV": [0.0, 0.18, 0.85, 1.44, 1.11, 0.86, 0.81], "lengths_angstrom": {"In88–H263": [4.64, 4.33, 3.97, 3.58, 3.33, 3.21, 3.15], "P93–In102": [2.62, 2.7, 3.06, 3.31, 3.41, 3.61, 3.67], "P93–H263": [3.46, 3.03, 2.54, 1.92, 1.51, 1.44, 1.42], "In102–H263": [1.73, 1.72, 1.69, 1.79, 2.05, 2.2, 2.25]}}, "r²SCAN": {"distance_along_it_angstrom": [0.0, 0.64, 1.26, 1.92, 2.46, 2.92, 3.42], "uncorrected_energy_eV": [0.0, 0.18, 0.84, 1.36, 1.04, 0.87, 0.83], "lengths_angstrom": {"In88–H263": [4.63, 4.31, 3.96, 3.59, 3.31, 3.21, 3.17], "P93–In102": [2.62, 2.71, 3.07, 3.31, 3.45, 3.59, 3.65], "P93–H263": [3.46, 3.02, 2.55, 1.94, 1.51, 1.45, 1.43], "In102–H263": [1.73, 1.72, 1.69, 1.79, 2.07, 2.17, 2.22]}}}, "hydrogen's_vibrations_in_r²SCAN": {"moving_atoms_with_all_others_held": ["H263"], "harmonic_modes_per_cm": {"start": [443, 504, 1756], "top": ["723i", 526, 1440], "end": [492, 523, 2202]}, "zero_point_energy_to_add_eV": {"barrier": {"H": -0.046, "D": -0.032}, "reverse_barrier": {"H": -0.078, "D": -0.055}, "reaction_energy": {"H": 0.032, "D": 0.023}}}, "rates": {"about": "Estimates as (kT/h) exp(−barrier/kT), with any zero-point term above, and with no entropy or tunnelling. They are for atoms that already lie as at that end, so the supply of a reactant isn't in them. A barrier under 0.15 eV has none, nor has a path with no top between its ends, or an end that is held or that lies over a dip. The isotope ratio is from the harmonic partition functions of the modes above. An error of 0.1 eV is a factor of 18 at 125 °C, and of 6 at 400 °C.", "forward at 125 °C": {"log10_per_second": {"HSE06": -4.6, "HISS": -6.8, "r²SCAN": -3.7, "RPBE": -2.6}, "spread_in_decades": 4.2, "rate_over_that_with_D_for_every_moving_H": 1.7}, "forward at 400 °C": {"log10_per_second": {"HSE06": 2.8, "HISS": 1.5, "r²SCAN": 3.3, "RPBE": 4.0}, "spread_in_decades": 2.5, "rate_over_that_with_D_for_every_moving_H": 1.5}, "reverse at 125 °C": {"log10_per_second": {"HSE06": 6.1, "HISS": 5.2, "r²SCAN": 7.2, "RPBE": 7.2}, "spread_in_decades": 2.0, "rate_over_that_with_D_for_every_moving_H": 2.2}, "reverse at 400 °C": {"log10_per_second": {"HSE06": 9.1, "HISS": 8.6, "r²SCAN": 9.8, "RPBE": 9.8}, "spread_in_decades": 1.2, "rate_over_that_with_D_for_every_moving_H": 1.8}}, "electrons_in_HSE06": {"gap of InP, eV": 1.32, "start": {"iao_charges": {"H263": -0.14, "In102": 0.58, "In88": 0.31, "P93": -0.34}}, "top": {"iao_charges": {"H263": -0.04, "In102": 0.58, "In88": 0.3, "P93": -0.33}, "localised orbitals over the valence edge of InP": [{"eV": 0.42, "spin": "both", "filling": 1.0, "largest_shares": {"P93": 0.26, "In102": 0.16, "H263": 0.13, "P94": 0.08}}]}, "end": {"iao_charges": {"H263": 0.0, "In102": 0.42, "In88": 0.31, "P93": -0.17}, "localised orbitals over the valence edge of InP": [{"eV": 0.35, "spin": "both", "filling": 1.0, "largest_shares": {"In102": 0.31, "P94": 0.25}}]}}, "ends_in_HSE06": {"start": [{"atom": "H263", "bonds_angstrom": {"In102": 1.725}}, {"atom": "In102", "bonds_angstrom": {"H263": 1.725, "O108": 2.146, "P94": 2.556, "P93": 2.619}, "bond_angles_degrees": [101.6, 103.7, 107.3, 111.9, 115.7, 117.1]}, {"atom": "In88", "bonds_angstrom": {"P78": 2.549, "P96": 2.587, "P93": 2.594, "P79": 2.596}, "bond_angles_degrees": [106.8, 108.5, 109.0, 109.6, 110.4, 112.5]}, {"atom": "P93", "bonds_angstrom": {"In103": 2.537, "In85": 2.57, "In88": 2.594, "In102": 2.619}, "bond_angles_degrees": [97.7, 108.2, 109.1, 111.7, 112.0, 117.6]}], "end": [{"atom": "H263", "bonds_angstrom": {"P93": 1.42}}, {"atom": "In102", "bonds_angstrom": {"O108": 2.279, "P94": 2.773}, "bond_angles_degrees": [93.1]}, {"atom": "In88", "bonds_angstrom": {"P78": 2.545, "P79": 2.563, "P96": 2.571, "P93": 2.584}, "bond_angles_degrees": [99.8, 109.0, 109.7, 110.1, 110.8, 117.0]}, {"atom": "P93", "bonds_angstrom": {"H263": 1.42, "In103": 2.542, "In88": 2.584, "In85": 2.603}, "bond_angles_degrees": [99.9, 100.3, 105.7, 106.2, 116.4, 124.3]}]}, "near_atoms_in_HSE06_angstrom": {"start": {"H263": [1.08, -0.25, 1.15], "In102": [0.32, -1.31, 0.03], "P93": [-1.08, 0.29, -1.5], "In103": [-2.19, 2.14, -0.17], "O108": [-0.75, -2.89, 1.01], "O115": [-2.48, 1.53, 1.82], "In88": [0.45, 1.8, -2.97], "P94": [1.89, -2.63, -1.49], "O182": [0.0, -1.24, 3.57], "P96": [1.99, 3.17, -1.4], "O106": [-1.22, 3.82, 0.46], "In85": [-2.56, -1.11, -3.07], "Al241": [-0.57, -2.88, 2.83], "In99": [3.8, 1.87, 0.33], "O111": [3.97, 0.3, 1.78], "O167": [-2.28, -2.12, 2.99], "O231": [2.88, -1.83, 2.88], "Al147": [1.72, -1.05, 4.01], "O184": [3.19, 2.64, 2.49], "In104": [0.3, 4.82, -0.6], "P78": [1.9, 0.36, -4.5], "O155": [2.37, 0.59, 4.27], "Al145": [4.4, -1.38, 2.11], "Al202": [3.7, 1.19, 3.26], "O256": [0.99, -3.85, 3.2], "In97": [3.62, -3.84, 0.03], "P92": [-3.9, 3.3, -1.7], "P79": [-1.01, 3.3, -4.49]}, "top, those over 0.1 Å from the start": {"H263": [0.0, 0.0, 0.0], "In102": [0.67, -1.61, 0.38], "P93": [-1.06, 0.46, -1.54], "O108": [-0.72, -3.05, 1.09], "In88": [0.44, 1.88, -3.02], "P94": [1.99, -2.72, -1.5], "In97": [3.71, -3.92, 0.05]}, "end, those over 0.1 Å from the start": {"H263": [-0.45, -0.1, -0.92], "In102": [0.67, -1.26, 0.65], "P93": [-1.29, 0.63, -1.79], "In103": [-2.34, 2.27, -0.16], "O108": [-0.72, -3.02, 1.11], "In88": [0.49, 1.97, -3.1], "In85": [-2.63, -1.15, -3.15], "P92": [-3.96, 3.38, -1.76], "P79": [-1.03, 3.4, -4.58]}}, "other_routes_in_r²SCAN": ["Its top lies 0.09 eV over the given one's."], "run_times": ["r²SCAN relaxation in our DFT code (262 atoms): 101 s on 16 vCPUs (AMD EPYC).", "r²SCAN single point with a search for lower states in our DFT code, 4 runs (262 atoms): 168 to 412 s each on 16 vCPUs (AMD EPYC, Intel Xeon).", "sketches of the reaction's routes from a model of springs: 5 s on 2 vCPUs (AMD EPYC).", "searches for saddles and their ends with a learned potential, and not DFT (262 atoms): 31 s on one shared H100.", "r²SCAN single point in our DFT code, 3 runs (262 atoms): 51 to 96 s each on 16 vCPUs (AMD EPYC, AMD EPYC 9755, Intel Xeon).", "r²SCAN relaxation of a reaction's end in our DFT code, 6 runs (262 atoms): 116 to 252 s each on 16 vCPUs (AMD EPYC, Intel Xeon).", "r²SCAN elastic band in our DFT code, 2 runs (262 atoms): 582 to 619 s each on 32 vCPUs (AMD EPYC, Intel Xeon).", "HSE06 relaxation in our DFT code (262 atoms): 233 s on 32 vCPUs (AMD EPYC).", "HSE06 single point with a search for lower states in our DFT code (262 atoms): 54 s on one H200.", "HSE06 relaxation of a reaction's end in our DFT code, 2 runs (262 atoms): 160 to 680 s each on 32 vCPUs (AMD EPYC, Intel Xeon).", "HSE06 elastic band in our DFT code (262 atoms): 2,264 s on 32 vCPUs (AMD EPYC).", "HSE06 single point with a search for lower states in our DFT code, 3 runs (262 atoms): 956 to 1,377 s each on 32 vCPUs (AMD EPYC, AMD EPYC 9755).", "HISS single point with a search for lower states in our DFT code, 3 runs (262 atoms): 841 to 1,082 s each on 32 vCPUs (AMD EPYC, Intel Xeon).", "HISS single point with a search for lower states in our DFT code (262 atoms): 61 s on one H200.", "RPBE single point with a search for lower states in our DFT code, 4 runs (262 atoms): 147 to 487 s each on 16 vCPUs (AMD EPYC, Intel Xeon).", "r²SCAN displacements of hydrogen in our DFT code, 3 runs (262 atoms): 243 to 1,477 s each on 16 vCPUs (AMD EPYC, Intel Xeon)."]}